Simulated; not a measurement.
{"formula": "Te6O11Br2", "space_group": "Cmcm", "property": "Bader charges", "method": {"name": "r²SCAN+rVV10, with Bader's analysis of the density", "program": "our DFT code", "known_error": "In our tests on over 100 crystals, our DFT code's and VASP's mean charges of an element differed by 0.01 e in the median, and by about 0.3 e at most, in perchlorates, where our DFT code's match a calculation with all the electrons."}, "notes": ["Sites are numbered by element in the order of the structure's list, and are given only where an element's atoms differ by 0.05 e or more.", "A Bader charge is not an oxidation state: in a salt it's usually smaller, and in an alloy it also counts how the atoms share the space.", "Our own script averages the atoms' charges, and gives any maximum of the density on a bond between two like atoms of a non-metal or metalloid to those atoms.", "The values leave out spin–orbit coupling.", "The remaining notes are on the crystal's structure and ground state.", "The gap in r²SCAN+rVV10 is typically 20 to 30% too narrow, by our tests.", "With spin–orbit coupling a gap in r²SCAN+rVV10 is usually too narrow, so it needn't be nearer the real one than the gap without."], "caution": "The crystal's structure or ground state is in some doubt; see the notes after the results.", "values": {"mean_charges_e": {"Te": 2.43, "Br": -0.6, "O": -1.22}, "charges_of_unlike_sites_e": {"Te1": 2.38, "Te2": 2.46, "O1": -1.19, "O2": -1.25, "O3": -1.23, "O4": -1.2}, "mean_basin_volumes_Å3": {"Te": 16.2, "Br": 32.2, "O": 14.0}}, "structure": {"cell": {"a": 11.804, "b": 6.886, "c": 15.523}, "sites": [["Te", "8f", 0, 0.0733, 0.1399], ["Te", "16h", 0.1561, 0.37, 0.5861], ["Br", "8g", 0.1707, 0.3125, 0.25], ["O", "4c", 0, 0.9334, 0.25], ["O", "8f", 0, 0.4225, 0.6135], ["O", "16h", 0.1194, 0.0802, 0.5941], ["O", "16h", 0.1501, 0.3353, 0.0358]], "relaxed_in": "r²SCAN+rVV10", "starting_structure": "a measured one from the Crystallography Open Database"}, "ground_state": {"method": "r²SCAN+rVV10", "program": "our DFT code", "energy_above_hull_meV_per_atom": 0, "magnetic_order": "none"}, "notes_on_the_results": {"notes": ["The remaining notes are on the crystal's structure and ground state.", "The ground state's band edges weren't searched for again with spin–orbit coupling, so its gap with that may be too wide."]}, "run_times": {"this_property": ["Our DFT code, r²SCAN+rVV10 single point with Bader charges (38 atoms, 64 k-points): 30 s on 16 vCPUs (AMD EPYC)."]}}